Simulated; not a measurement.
{"formula": "LaH(CN2)", "space_group": "P2_1/m", "property": "relaxed structure and formation energy", "method": {"name": "r²SCAN", "program": "dft", "known_error": "On compounds other than oxides and halides in our tests, it missed measured formation enthalpies by 0.06 eV per atom and volumes by 1.6% on average. Its competing phases and elements may have used any of our builds. Put on one zero, their energies agreed within 0.13 meV per atom in nine of ten, but about one magnetic run in fifty ended in another state."}, "notes": ["A learned potential took the relaxation's first steps, and DFT finished it. No distortion of lower symmetry was looked for, except any that an order of spins or orbitals brings, so the crystal may be unstable against one.", "The hull is built from a list of measured and predicted phases of these elements, in the same method. Most of those were relaxed by a learned potential and then loosely by DFT, which in a few left the potential's cell as it was.", "The formation energy leaves out zero-point energy, which matters with so much hydrogen.", "A label such as N1 counts that element's sites, in the structure's order.", "The formation energy is relative to double hcp La, graphite, N₂ molecules and H₂ molecules.", "Our list of phases has no other structure of this formula, so none was compared.", "The gap in r²SCAN is typically 20 to 30% too narrow, by our tests."], "structure": {"cell": {"a": 5.429, "b": 3.861, "c": 6.459, "beta": 104.34}, "sites": [["La", "2e", 0.1809, 0.25, 0.3007], ["C", "2e", 0.3356, 0.25, 0.8054], ["N", "2e", 0.1614, 0.25, 0.8951], ["N", "2e", 0.5034, 0.25, 0.7077], ["H", "2e", 0.8692, 0.25, 0.4935]], "relaxed_in": "r²SCAN", "before_relaxation": {"source": "a guess, made by putting other elements into another crystal's structure, and relaxing or resizing it with learned potentials", "space_group": "P2_1/m", "cell": {"a": 5.458, "b": 3.85, "c": 6.424, "beta": 104.12}, "sites": [["La", "2e", 0.1806, 0.25, 0.2986], ["C", "2e", 0.3355, 0.25, 0.8081], ["N", "2e", 0.1574, 0.25, 0.8933], ["N", "2e", 0.5033, 0.25, 0.7113], ["H", "2e", 0.8635, 0.25, 0.4915]]}}, "values": {"formation_energy_eV_per_atom": -0.885, "energy_above_hull_meV_per_atom": 0, "cohesive_energy_eV_per_atom": 5.58, "band_gap_eV": 3.44, "gap_is_direct": false, "least_direct_gap_eV": 3.52, "density_g_per_cm3": 4.56, "volume_Å3_per_atom": 13.12, "magnetic_order": "none", "dimensions_of_bonding": 3, "is_polar": false, "nearest_neighbours_Å": {"C–N": 1.23, "La–H": 2.34}, "neighbours": {"La": "3 H (1 at 2.34 and 2 at 2.40 Å) and 6 N at 2.59 to 2.77 Å", "C": "2 N at 1.23 Å (177° apart)", "N1": "1 C at 1.23 Å and 3 La (1 at 2.60 and 2 at 2.76 Å)", "N2": "1 C at 1.23 Å and 3 La (2 at 2.59 and 1 at 2.77 Å)", "H": "3 La (1 at 2.34 and 2 at 2.40 Å)"}, "shortest_distances_of_other_pairs_Å": {"La–La": 3.86}, "lowest_mixture_of_other_formulas": [{"formula": "La2(CN2)3", "space_group": "C2/m", "share_of_atoms": 0.55, "formation_energy_eV_per_atom": -0.923, "structure_is_by_analogy": true}, {"formula": "CH4", "space_group": "I-43m", "share_of_atoms": 0.25, "formation_energy_eV_per_atom": -0.259, "structure_is_from": "the Materials Project"}, {"formula": "LaN", "space_group": "I4mm", "share_of_atoms": 0.2, "formation_energy_eV_per_atom": -1.531, "structure_is_from": "our own calculations"}], "energy_above_that_mixture_meV_per_atom": -7}, "notes_on_the_results": {"notes": ["Through its 6 N and 3 H, La shares faces with 2 La, and edges with 6 La. That count leaves out C.", "The LaN in the mixture lies 12 meV per atom below a measured form, which is in space group Fm-3m (COD 1537959).", "The relaxed crystal is itself among the listed phases, one built by analogy with a form of LaCN₂Cl.", "No moments survive from a start with parallel spins.", "The band gap is indirect, from a point near k = (0.32, 0, −0.55) to a point near k = (0.49, 0.19, 0). The least direct gap lies at a point near k = (0.44, 0, −0.52). Here k is in the reciprocal axes of the conventional cell."]}, "run_times": {"relaxation_and_ground_state": ["The learned potential PET-MAD, first guess at the structure, which DFT may not use (10 atoms): 13 s on 4 vCPUs (Intel Xeon).", "r²SCAN single point, 2 runs (10 atoms): 5 s (72 k-points, spin-polarised) and 6 s (280 k-points) on 4 vCPUs (AMD EPYC).", "r²SCAN relaxation (10 atoms, 72 k-points, 6 steps): 6 s on 4 vCPUs (AMD EPYC).", "r²SCAN single point with band energies (10 atoms, 72 k-points, bands at 161 k-points): 6 s on 16 vCPUs (AMD EPYC).", "r²SCAN single point with band energies, 2 runs (10 atoms, 72 k-points): 4 s (bands at 40 k-points) and 5 s (bands at 35 k-points) on 4 vCPUs (AMD EPYC).", "Together these used 4.2 vCPU-minutes."]}}